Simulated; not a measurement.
{"formula": "K3(B12H12)Cl", "space_group": "R-3m", "property": "electric field gradients and quadrupole couplings", "method": {"name": "r²SCAN", "program": "dft", "known_error": "In our tests on 74 crystals, 83 quadrupole couplings of various elements lay typically 10% from the measured ones, and within 25% four times in five, though small ones can be far off."}, "notes": ["The gradients are for atoms at rest. Vzz is the tensor's principal value of largest size. A coupling is the size of eQVzz/h, for the isotope's tabulated quadrupole moment Q (Stone, IAEA, INDC(NDS)-0833, 2021). A site's number counts its element's sites in the structure's order.", "Our tests had no ²H.", "The remaining notes are on the crystal's structure and ground state.", "The gap in r²SCAN is typically 20 to 30% too narrow, by our tests."], "values": {"sites": {"K": {"Vzz_1e21_V_per_m2": -1.14, "asymmetry": 0.19, "isotope": "39K", "quadrupole_coupling_size_MHz": 1.66, "highest_NQR_line_MHz": 0.833}, "B1": {"Vzz_1e21_V_per_m2": -0.81, "asymmetry": 0.02, "isotope": "11B", "quadrupole_coupling_size_MHz": 0.791, "highest_NQR_line_MHz": 0.396}, "B2": {"Vzz_1e21_V_per_m2": -0.69, "asymmetry": 0.06, "isotope": "11B", "quadrupole_coupling_size_MHz": 0.679, "highest_NQR_line_MHz": 0.34}, "H1": {"Vzz_1e21_V_per_m2": 2.0, "asymmetry": 0.06, "isotope": "2H", "quadrupole_coupling_size_MHz": 0.138, "highest_NQR_line_MHz": 0.106}, "H2": {"Vzz_1e21_V_per_m2": 1.94, "asymmetry": 0.03, "isotope": "2H", "quadrupole_coupling_size_MHz": 0.134, "highest_NQR_line_MHz": 0.101}, "Cl": {"Vzz_1e21_V_per_m2": -0.7, "asymmetry": 0.0, "Vzz_axis": "along c", "isotope": "35Cl", "quadrupole_coupling_size_MHz": 1.39, "highest_NQR_line_MHz": 0.694}}}, "structure": {"cell": {"a": 9.868, "c": 11.029}, "sites": [["K", "9d", 0.5, 0, 0.5], ["B", "18h", 0.0597, 0.9403, 0.3786], ["B", "18h", 0.097, 0.903, 0.5291], ["H", "18h", 0.1014, 0.8986, 0.2922], ["H", "18h", 0.1655, 0.8345, 0.552], ["Cl", "3a", 0, 0, 0]], "relaxed_in": "r²SCAN", "starting_structure": "a guess, made by putting other elements into a known structure and scaling its cell"}, "ground_state": {"method": "r²SCAN", "program": "dft", "energy_above_hull_meV_per_atom": 7, "magnetic_order": "none"}, "notes_on_the_results": {"notes": ["By Löwdin's projections, Cl's p orbital along the axis of Vzz holds 1.94 electrons, and the two across it 1.93 each on average. These counts move charge from anions to cations, so they compare only between sites with like neighbours, and to about 0.03 electron. In our tests an imbalance of under 0.2 electron followed the gradient poorly."]}, "run_times": {"this_property": ["r²SCAN single point with electric field gradients (28 atoms, 128 k-points): 27 s on 4 vCPUs (Intel Xeon).", "r²SCAN single point (28 atoms, 128 k-points): 25 s on 4 vCPUs (Intel Xeon).", "Together these used 3.5 vCPU-minutes."]}}